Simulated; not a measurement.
{"formula": "Na2SeO3", "space_group": "P2_1/c", "property": "refractive index and optical absorption", "method": {"name": "r²SCAN by independent particles, moved to HSE06's gap, without excitons, local fields, phonons or spin–orbit coupling", "program": "dft", "known_error": "In our tests on 54 crystals with direct gaps over 1.2 eV, it missed the refractive index measured below the gap by 3% on average, while Abbe numbers were about a quarter too high, and absorption near the edge was often only half the measured."}, "notes": ["Local fields, which are strong in a molecule or a molecular ion, would lower the index most along its bonds, and can halve the birefringence.", "Coordinates of k are in the reciprocal axes of the conventional cell.", "The remaining notes are on the crystal's structure and ground state.", "The gap in r²SCAN is typically 20 to 30% too narrow, by our tests."], "structure": {"cell": {"a": 4.865, "b": 9.942, "c": 6.816, "beta": 91.17}, "sites": [["Na", "4e", 0.2395, 0.087, 0.1497], ["Na", "4e", 0.2576, 0.7468, 0.0884], ["Se", "4e", 0.2761, 0.0836, 0.6872], ["O", "4e", 0.2181, 0.21, 0.8526], ["O", "4e", 0.2531, 0.558, 0.3302], ["O", "4e", 0.3779, 0.5995, 0.837]], "relaxed_in": "r²SCAN", "starting_structure": "a measured one from the Crystallography Open Database"}, "values": {"refractive_index_at_long_wavelengths": 1.71, "electronic_permittivity": 2.93, "refractive_index_at_589_nm": 1.74, "refractive_index_at_589_nm_by_polarisation": {"at 37° from c": 1.63, "at 35° from a": 1.78, "along b": 1.79}, "birefringence_at_long_wavelengths": 0.144, "birefringence_at_589_nm": 0.155, "abbe_number": 38, "onset_of_direct_absorption_at_1_per_μm_eV": 5.76, "onset_above_band_gap_eV": 0.05, "onset_of_direct_absorption_at_10_per_μm_eV": 6.01, "direct_absorption_at_589_nm_per_μm": 0, "efficiency_of_an_ideal_solar_cell_0.5_μm_thick_by_direct_absorption_percent": 0.0}, "ground_state": {"method": "r²SCAN", "program": "dft", "energy_above_hull_meV_per_atom": 0, "magnetic_order": "none"}, "notes_on_the_results": {"notes": ["Every transition is moved up by 0.96 eV, which makes the least direct gap 5.76 eV, as in HSE06. The band gap in HSE06 is 5.71 eV, and without phonons nothing is absorbed between the two.", "The transition across r²SCAN's least direct gap, at a point near k = (0.49, 0, 0.17), is weak: its Kane energy 2|p|²/m is 0.76 eV, as a mean over polarisations. The first transition at that point whose mean Kane energy is 1 eV or more lies 0.61 eV higher.", "Some polarisation reaches 1 per μm at 5.76 eV, and at 5.91 eV all of them do, a spread of 0.14 eV. The first polarisation lies at 43° from a and the last at 39° from c, 84° apart.", "Up to 13 eV, the mean ε₂, smoothed, has peaks of 3.6 at 7.0 eV, 2.8 at 8.7 eV and 3.0 at 11.0 eV.", "The onsets share the error of HSE06's gap. In our tests on crystals other than halides to which it gave 4 to 6 eV, HSE06 missed 14 measured band gaps by 0.4 eV on average, nearly always too narrow, and 28 edges of absorption by as much, either way."]}, "run_times": {"this_property": ["HSE06 single point with band energies (24 atoms, 16 k-points, bands at 6 k-points): 28 s on 16 vCPUs (AMD EPYC).", "r²SCAN single point with independent-particle optics, 2 runs (24 atoms, 48 k-points): 34 s (1 k-point for the optics, 45 empty bands) and 16 min (72 empty bands) on 4 vCPUs (AMD EPYC).", "Together these used 73 vCPU-minutes."]}}